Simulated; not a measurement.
{"formula": "Ni5In3Sn2", "space_group": "Cmcm", "property": "relaxed structure and formation energy", "method": {"name": "r²SCAN", "program": "dft", "known_error": "On alloys and other crystals with few anions or none in our tests, it missed measured formation enthalpies by 0.05 eV per atom and volumes by 1.5% on average. Its competing phases and elements may have used any of our builds. Put on one zero, their energies agreed within 0.13 meV per atom in nine of ten, but about one magnetic run in fifty ended in another state."}, "notes": ["A learned potential took the relaxation's first steps, and DFT finished it. No distortion of lower symmetry was looked for, except any that an order of spins or orbitals brings, so the crystal may be unstable against one.", "The values with spin–orbit coupling rest on a further run, with no atom moved. All the others leave it out.", "The hull is built from a list of measured and predicted phases of these elements, in the same method. Most of those were relaxed by a learned potential and then loosely by DFT, which in a few left the potential's cell as it was.", "In our tests the cohesive energies of 22 transition metals missed by 0.4 eV per atom on average, and a compound carries its elements' errors in proportion.", "The states at the Fermi level are averaged over about 0.1 eV.", "A label such as Ni1 counts that element's sites, in the structure's order.", "Our list of phases has no other structure of this formula, so none was compared.", "r²SCAN puts grey tin, the reference for Sn, about 0.1 eV per atom too far below white tin, the metal (against the real difference in Mehl et al., arXiv:2010.07168). So a metal's formation energy can be about 0.1 eV too high for each Sn atom, as our fit to measured intermetallics also finds, with a wide scatter. That changes its energy above the hull only where elemental Sn is a competing phase."], "values": {"formation_energy_eV_per_atom": -0.2, "energy_above_hull_meV_per_atom": 39, "cohesive_energy_eV_per_atom": 3.9, "band_gap_eV": 0.0, "states_at_fermi_level_per_eV_per_atom": 0.4, "unenhanced_sommerfeld_coefficient_mJ_per_K2_per_mol_of_atoms": 0.94, "density_g_per_cm3": 9.13, "volume_Å3_per_atom": 15.93, "magnetic_order": "none", "formation_energy_with_spin_orbit_eV_per_atom": -0.201, "band_gap_with_spin_orbit_eV": 0.0, "states_at_fermi_level_with_spin_orbit_per_eV_per_atom": 0.4, "dimensions_of_bonding": 3, "is_polar": false, "nearest_neighbours_Å": {"Ni–In": 2.58, "Ni–Sn": 2.58}, "neighbours": {"Ni1": "4 Sn (2 at 2.64 and 2 at 2.67 Å), 4 Ni (2 at 2.67 and 2 at 2.69 Å) and 2 In at 2.68 Å", "Ni2": "4 In (1 at 2.58, 1 at 2.60 and 2 at 2.87 Å), 3 Sn (2 at 2.58 and 1 at 2.79 Å) and 4 Ni (1 at 2.67, 1 at 2.70 and 2 at 2.71 Å)", "Ni3": "3 Sn (2 at 2.60 and 1 at 2.73 Å), 4 In (2 at 2.68, 1 at 2.69 and 1 at 2.75 Å) and 4 Ni (2 at 2.69 and 2 at 2.71 Å)", "In1": "6 Ni (2 at 2.58 and 4 at 2.68 Å), 4 In at 3.01 Å and 2 Sn at 3.02 Å", "In2": "6 Ni at 2.60 to 2.87 Å, 4 In (2 at 3.01 and 2 at 3.02 Å) and 1 Sn at 3.33 Å", "Sn1 and Sn2": "8 Ni at 2.58 to 2.79 Å, 1 Sn at 3.25 Å and 2 In at 3.02 to 3.33 Å"}, "lowest_mixture_of_other_formulas": [{"formula": "Ni12In7Sn5", "space_group": "Pmm2", "share_of_atoms": 0.96, "formation_energy_eV_per_atom": -0.24, "structure_is_from": "our own calculations"}, {"formula": "NiIn", "space_group": "P6/mmm", "share_of_atoms": 0.04, "formation_energy_eV_per_atom": -0.222, "structure_is_from": "the Materials Project"}], "energy_above_that_mixture_meV_per_atom": 39}, "structure": {"cell": {"a": 4.2, "b": 12.696, "c": 11.949}, "sites": [["Ni", "4c", 0, 0.3381, 0.25], ["Ni", "8f", 0, 0.1564, 0.1372], ["Ni", "8f", 0, 0.4781, 0.6375], ["In", "4a", 0, 0, 0], ["In", "8f", 0, 0.3322, 0.0256], ["Sn", "4c", 0, 0.7086, 0.25], ["Sn", "4c", 0, 0.9642, 0.25]], "relaxed_in": "r²SCAN", "before_relaxation": {"source": "a guess, made by putting other elements into another crystal's structure, and relaxing or resizing it with learned potentials", "space_group": "Cmcm", "cell": {"a": 4.2, "b": 12.712, "c": 11.953}, "sites": [["Ni", "4c", 0, 0.3375, 0.25], ["Ni", "8f", 0, 0.1563, 0.1368], ["Ni", "8f", 0, 0.4782, 0.638], ["In", "4a", 0, 0, 0], ["In", "8f", 0, 0.3322, 0.0252], ["Sn", "4c", 0, 0.7091, 0.25], ["Sn", "4c", 0, 0.9634, 0.25]]}}, "notes_on_the_results": {"notes": ["The formation energy is relative to ferromagnetic fcc Ni, tetragonal In and grey Sn.", "The relaxed crystal is itself among the listed phases, one built by analogy with a form of Ni₅Ga₃Sn₂.", "No lower state came from starting with parallel spins."]}, "run_times": {"relaxation_and_ground_state": ["The learned potential PET-OMat, first guess at the structure, which DFT may not use (20 atoms): 12 s on 4 vCPUs (AMD EPYC).", "r²SCAN single point, 2 runs (20 atoms): 27 s (96 k-points, light settings) and 35 s (40 k-points, spin-polarised) on 4 vCPUs (Intel Xeon).", "r²SCAN single point, 3 runs (20 atoms): from 11 s (96 k-points, spin-polarised, light settings) to 18 s (288 k-points) on 16 vCPUs (Intel Xeon), summing to 41 s.", "r²SCAN relaxation, 2 runs (20 atoms): 15 s (108 k-points, 5 steps) and 17 s (288 k-points, 3 steps) on 16 vCPUs (AMD EPYC).", "r²SCAN single point with band energies (20 atoms, 180 k-points, bands at 150 k-points): 17 s on 16 vCPUs (AMD EPYC).", "r²SCAN single point with density of states (20 atoms, 96 k-points, 768-point k-mesh for the density of states): 35 s on 16 vCPUs (Intel Xeon).", "r²SCAN+SOC single point with density of states (20 atoms, 96 k-points, 768-point k-mesh for the density of states): 1.8 min on 16 vCPUs (Intel Xeon).", "Together these used 67 vCPU-minutes."]}}